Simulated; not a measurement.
{"material": "amorphous SiO₂/largely crystalline HfO₂ with an oxide layer of 75% U and 25% Yb", "family": "dipole layers between amorphous silica and largely crystalline hafnia", "design": {"dopant": "U", "codopant": "Yb", "share": 25}, "added_cations_1e14_per_cm2": {"U": 5.44, "Yb": 1.81}, "method": "Learned potentials made this structure. NEP89 quenched the two films, and PET-MAD relaxed them, and then, with every mass set to 25 u, melted the middle of the stack at 5000 K, held it at 3200 K for 4.5 ps, cooled it to 1400 K in 9 ps and then to 100 K, and relaxed it. r²SCAN in VASP at 420 eV (PAW, Γ point, dipole correction) then relaxed it for up to 12 steps, towards 0.12 eV/Å. Atoms tagged 0 stayed where the potentials put them, and those tagged 2 moved as one body. A threshold shift is the vacuum step of a blank, which is the same stack with a layer of HfO₂, less this stack's. The learned potential is poor for open 4f shells, so it melted Lu in place of Yb, and only the DFT relaxation tells the two apart. There Yb is trivalent, with its 4f electrons held in the core, so their levels are left out of the gap. Our DFT code has no PAW file of Eu, Gd or Yb with 4f in the core, so VASP calculated these cells. The undoped ones are our DFT code's.", "check_against_measurements": "This method missed its check: for six elements, differences between mean shifts were 0.32 V off, where 0.25 was allowed and predicting no change gives 0.44. That supports a large change's direction, and not its size. The other quantities are unchecked. No measured shift was compared for U. No measured shift was compared for Yb.", "limits": "There is no silicon channel, gate metal or fixed charge, and the layer was put at the interface by hand. The potentials have no explicit long-range electrostatics. PET-MAD's energies favour large dipoles more than r²SCAN's do, so it probably exaggerates differences between layers. The slab's free faces can set its gap. The melt's height is fixed by an assumed volume for each oxide, which the added thickness mostly repeats.", "note": "This is one small glass. Its step scatters from glass to glass by 0.6 to 1.2 V, depending on the layer, so only the mean of many is a prediction. A state's shares are of its weight inside VASP's PAW spheres, and another division would give other shares.", "zero_of_the_shifts": "The blank only adds HfO₂ to HfO₂, which should shift nothing, yet its vacuum step lies 0.26 ± 0.05 V from that of the stack with no layer, for an unknown cause. So the zero of these shifts is unsure by about that much, and those from the blank were mostly more negative than the measured ones. This layer's mean shift is negative from the blank and positive from the stack with no layer, so the calculation doesn't show which way it moves a threshold.", "threshold_shift_of_all_cells_V": {"mean": -0.079, "standard_error": 0.065, "cells": 127, "mean_from_the_stack_with_no_layer": 0.186}, "r2SCAN": {"vacuum_step_hafnia_less_silica_eV": -2.393, "slab_gap_eV": 1.482, "highest_filled_state_shares": {"O": 0.88, "Si": 0.0, "Hf": 0.04, "U": 0.03, "Yb": 0.05}, "lowest_empty_state_shares": {"O": 0.05, "Si": 0.0, "Hf": 0.01, "U": 0.94, "Yb": 0.0}, "threshold_shift_V": 0.767, "largest_force_left_eV_per_angstrom": 0.856, "dopants": {"U": {"effective_coordination_number": 5.3, "oxygen_bond_angstrom": 2.072, "share_of_its_oxygens_on_Si": 0.29, "share_of_its_oxygens_on_Hf": 0.52}, "Yb": {"effective_coordination_number": 4.15, "oxygen_bond_angstrom": 2.15, "share_of_its_oxygens_on_Si": 0.56, "share_of_its_oxygens_on_Hf": 0.22}}, "Si_O_Si_bridges": 40, "oxygens_on_one_Si": 16, "O_O_bonds": 0}, "structure_from_the_learned_potentials": {"cell_angstrom": [10.5, 10.5, 30.0], "elements": "O Si O O O O O O O O O O O Si Si Si O O Si Si O O O O Si Si O Si Si O Si O Si O O O O Si O Si Si O O O Si O O O O O Si O O O O O O O Si O Si O Si O O Si Si Si Si O O O O Hf O O O Hf O O O Hf O O Hf O O Hf Hf O O Hf O O O O Hf O O O O Hf Hf O Hf O Hf Hf O Hf O O O Hf O O Hf O O Hf O O O Hf Hf O Hf O O O O Hf Hf O O Hf O O O O O Hf O O O U O O U O O O O O Yb O O U O O O O O O Yb O U O U O U O O", "tags": "10011000111011110011001000001110011011000111110101101001111000011100110012112122211122112221111112212122222121121222112122112111221221122111222111111111111111111111111111111", "positions_angstrom": [[5.995, 5.383, 10.387], [8.002, 7.991, 5.989], [7.133, 3.147, 7.36], [7.991, 6.492, 9.372], [1.04, 6.203, 10.308], [8.863, 3.274, 5.452], [6.727, 7.056, 5.602], [1.797, 2.548, 8.439], [9.939, 6.237, 15.069], [2.509, 10.187, 18.646], [3.032, 7.909, 9.802], [3.029, 1.208, 6.525], [7.08, 8.959, 11.651], [5.67, 9.736, 11.947], [2.411, 6.006, 16.692], [5.764, 1.496, 17.357], [7.755, 9.486, 5.327], [6.931, 1.698, 5.103], [4.833, 4.846, 11.383], [0.575, 8.69, 12.95], [6.109, 5.636, 7.735], [7.339, 0.576, 7.463], [0.04, 3.785, 10.04], [2.779, 5.827, 8.34], [5.842, 5.8, 6.148], [6.678, 1.872, 8.23], [9.803, 2.257, 7.908], [6.895, 0.259, 5.904], [4.358, 8.752, 9.363], [4.196, 9.594, 16.197], [0.376, 4.949, 11.089], [10.271, 7.116, 8.12], [10.006, 3.238, 6.589], [9.587, 8.22, 12.427], [0.3, 1.823, 12.928], [5.298, 10.439, 5.907], [5.057, 3.234, 11.381], [6.374, 2.25, 11.437], [10.113, 4.796, 7.035], [2.876, 5.554, 6.741], [8.895, 7.682, 8.778], [6.911, 2.016, 9.852], [7.394, 2.789, 12.548], [4.7, 9.617, 10.667], [8.672, 9.139, 11.439], [5.271, 7.097, 15.191], [8.03, 8.326, 7.573], [3.437, 5.331, 10.695], [1.516, 6.285, 6.156], [9.062, 0.183, 11.75], [0.102, 0.747, 11.764], [4.183, 9.732, 8.072], [5.9, 0.818, 12.112], [0.881, 2.665, 5.94], [4.234, 6.1, 6.017], [9.124, 8.783, 9.918], [4.013, 0.041, 20.981], [9.74, 5.376, 12.149], [2.574, 6.354, 9.817], [3.01, 3.944, 6.547], [10.464, 6.344, 6.696], [6.355, 4.455, 5.332], [4.367, 0.51, 7.11], [1.495, 4.574, 12.313], [0.388, 1.241, 10.238], [6.393, 6.314, 9.168], [2.219, 2.569, 6.859], [7.271, 3.165, 5.747], [0.354, 2.441, 9.182], [5.576, 7.716, 9.126], [9.401, 7.14, 5.69], [5.075, 1.674, 8.013], [7.553, 7.421, 21.284], [9.222, 10.105, 24.469], [5.461, 8.196, 19.915], [9.227, 9.406, 19.288], [5.721, 8.641, 23.076], [9.172, 6.219, 20.622], [2.221, 0.864, 22.889], [2.222, 3.389, 23.077], [7.472, 0.898, 24.845], [5.824, 5.555, 16.431], [2.432, 8.064, 19.794], [0.615, 10.014, 20.506], [7.47, 7.522, 23.366], [3.97, 6.149, 24.837], [7.556, 8.963, 14.627], [4.05, 3.704, 18.776], [2.222, 10.106, 24.47], [3.973, 8.957, 24.897], [9.22, 0.858, 22.886], [5.782, 0.817, 20.685], [9.586, 3.441, 14.901], [7.73, 5.885, 16.596], [1.898, 1.008, 15.261], [5.643, 5.077, 18.929], [5.901, 6.287, 20.662], [3.972, 0.899, 24.84], [2.222, 8.639, 23.078], [10.024, 7.968, 17.033], [5.722, 6.115, 22.884], [2.014, 6.34, 20.712], [3.971, 2.274, 23.37], [9.221, 3.384, 23.081], [5.722, 4.858, 24.466], [7.468, 3.708, 24.896], [3.97, 7.525, 23.367], [7.515, 3.324, 19.599], [7.47, 8.956, 24.892], [9.519, 6.052, 17.399], [5.385, 2.71, 20.057], [0.473, 3.706, 24.896], [9.176, 4.558, 18.859], [5.722, 10.107, 24.469], [9.223, 8.636, 23.078], [0.469, 6.147, 24.846], [9.272, 0.538, 20.695], [9.002, 0.938, 15.229], [9.225, 6.108, 22.885], [2.178, 0.7, 20.691], [2.216, 6.113, 22.887], [3.972, 3.708, 24.895], [0.318, 4.664, 20.88], [0.613, 8.807, 18.758], [0.471, 7.519, 23.371], [7.617, 9.474, 17.105], [7.308, 8.746, 19.004], [0.976, 5.324, 17.071], [0.472, 8.955, 24.897], [7.471, 6.15, 24.837], [8.105, 6.935, 18.935], [2.221, 4.857, 24.469], [7.47, 2.271, 23.371], [2.443, 4.851, 19.42], [6.98, 2.45, 17.847], [0.472, 2.27, 23.37], [5.721, 3.391, 23.075], [0.332, 7.308, 21.393], [1.612, 7.453, 12.966], [0.503, 1.943, 21.237], [5.724, 0.865, 22.888], [9.222, 4.856, 24.469], [0.469, 0.896, 24.841], [0.793, 2.648, 17.723], [3.747, 5.128, 17.1], [0.563, 5.391, 13.872], [0.151, 6.774, 19.12], [4.813, 5.591, 12.788], [9.392, 9.586, 15.947], [7.359, 10.123, 20.589], [7.508, 4.9, 20.877], [2.616, 2.39, 19.739], [2.445, 6.235, 15.072], [9.223, 2.068, 19.426], [7.473, 2.626, 14.613], [1.064, 9.938, 12.028], [3.976, 6.531, 21.243], [0.591, 3.459, 19.361], [0.31, 9.248, 14.471], [7.516, 2.042, 21.248], [5.599, 0.238, 18.522], [6.156, 0.94, 15.845], [4.974, 9.06, 13.276], [6.139, 4.014, 15.375], [3.776, 7.12, 13.612], [4.383, 2.333, 17.4], [0.523, 2.126, 15.1], [2.576, 7.528, 17.348], [3.945, 8.84, 18.416], [0.205, 10.309, 17.228], [5.878, 9.204, 15.46], [5.565, 7.982, 17.554], [1.626, 3.772, 14.723]]}, "structure_after_r2SCAN": {"cell_angstrom": [10.5, 10.5, 30.0], "elements": "O Si O O O O O O O O O O O Si Si Si O O Si Si O O O O Si Si O Si Si O Si O Si O O O O Si O Si Si O O O Si O O O O O Si O O O O O O O Si O Si O Si O O Si Si Si Si O O O O Hf O O O Hf O O O Hf O O Hf O O Hf Hf O O Hf O O O O Hf O O O O Hf Hf O Hf O Hf Hf O Hf O O O Hf O O Hf O O Hf O O O Hf Hf O Hf O O O O Hf Hf O O Hf O O O O O Hf O O O U O O U O O O O O Yb O O U O O O O O O Yb O U O U O U O O", "tags": "10011000111011110011001000001110011011000111110101101001111000011100110012112122211122112221111112212122222121121222112122112111221221122111222111111111111111111111111111111", "positions_angstrom": [[6.041, 5.322, 10.357], [8.002, 7.991, 5.989], [7.133, 3.147, 7.36], [7.982, 6.52, 9.402], [1.058, 6.144, 10.267], [8.863, 3.274, 5.452], [6.727, 7.056, 5.602], [1.797, 2.548, 8.439], [10.145, 6.334, 14.858], [2.672, 10.068, 18.433], [2.974, 7.977, 9.754], [3.029, 1.208, 6.525], [7.139, 8.974, 11.597], [5.749, 9.768, 11.901], [2.684, 5.965, 16.474], [5.909, 1.408, 17.11], [7.755, 9.486, 5.327], [6.931, 1.698, 5.103], [4.905, 4.82, 11.383], [0.68, 8.553, 12.798], [6.109, 5.636, 7.735], [7.339, 0.576, 7.463], [0.01, 3.734, 10.038], [2.779, 5.827, 8.34], [5.842, 5.8, 6.148], [6.678, 1.872, 8.23], [9.803, 2.257, 7.908], [6.895, 0.259, 5.904], [4.345, 8.768, 9.364], [4.342, 9.468, 16.13], [0.448, 4.876, 11.069], [10.271, 7.116, 8.12], [10.006, 3.238, 6.589], [9.66, 8.136, 12.342], [0.556, 1.671, 12.855], [5.298, 10.439, 5.907], [5.051, 3.201, 11.307], [6.401, 2.264, 11.384], [10.113, 4.796, 7.035], [2.876, 5.554, 6.741], [8.895, 7.682, 8.778], [6.933, 1.988, 9.833], [7.465, 2.838, 12.417], [4.722, 9.633, 10.668], [8.736, 9.114, 11.419], [5.501, 7.074, 15.004], [8.03, 8.326, 7.573], [3.56, 5.591, 10.806], [1.516, 6.285, 6.156], [9.166, 0.138, 11.803], [0.23, 0.63, 11.674], [4.183, 9.732, 8.072], [5.98, 0.842, 12.106], [0.881, 2.665, 5.94], [4.234, 6.1, 6.017], [9.158, 8.813, 9.884], [4.304, -0.041, 20.615], [9.89, 5.292, 12.23], [2.584, 6.404, 9.805], [3.01, 3.944, 6.547], [10.464, 6.344, 6.696], [6.355, 4.455, 5.332], [4.367, 0.51, 7.11], [1.637, 4.431, 12.167], [0.417, 1.168, 10.166], [6.394, 6.304, 9.164], [2.219, 2.569, 6.859], [7.271, 3.165, 5.747], [0.353, 2.413, 9.165], [5.532, 7.681, 9.176], [9.401, 7.14, 5.69], [5.075, 1.674, 8.013], [7.836, 7.433, 20.86], [9.518, 10.257, 24.029], [5.644, 7.933, 19.729], [9.483, 9.276, 19.151], [6.018, 8.793, 22.636], [9.501, 6.182, 20.279], [2.518, 1.016, 22.449], [2.519, 3.541, 22.637], [7.769, 1.05, 24.405], [6.134, 5.447, 16.214], [2.846, 7.939, 19.693], [0.868, 10.06, 20.267], [7.767, 7.674, 22.926], [4.267, 6.301, 24.397], [7.791, 8.932, 14.489], [4.291, 3.778, 18.601], [2.519, 10.258, 24.03], [4.27, 9.109, 24.457], [9.516, 1.01, 22.446], [6.031, 0.874, 20.297], [9.918, 3.447, 14.754], [7.976, 5.978, 16.255], [2.253, 0.873, 15.052], [6.203, 4.869, 18.432], [6.198, 6.043, 20.286], [4.269, 1.051, 24.4], [2.519, 8.791, 22.638], [10.274, 7.951, 16.892], [6.019, 6.267, 22.444], [2.226, 6.145, 20.288], [4.268, 2.426, 22.93], [9.518, 3.536, 22.641], [6.018, 5.01, 24.026], [7.765, 3.86, 24.456], [4.267, 7.677, 22.927], [7.804, 3.331, 19.171], [7.767, 9.108, 24.452], [9.77, 6.032, 17.033], [5.606, 2.761, 19.856], [0.77, 3.858, 24.456], [9.458, 4.481, 18.469], [6.019, 10.259, 24.029], [9.52, 8.788, 22.638], [0.766, 6.299, 24.406], [9.501, 0.532, 20.356], [9.265, 0.903, 15.057], [9.522, 6.26, 22.445], [2.482, 0.68, 20.34], [2.513, 6.265, 22.447], [4.269, 3.86, 24.455], [0.605, 4.696, 20.566], [0.834, 8.747, 18.592], [0.768, 7.671, 22.931], [7.868, 9.438, 16.971], [7.572, 8.604, 18.869], [1.207, 5.282, 16.633], [0.769, 9.107, 24.457], [7.768, 6.302, 24.397], [8.441, 6.85, 18.609], [2.518, 5.009, 24.029], [7.767, 2.423, 22.931], [2.465, 4.737, 18.861], [7.239, 2.127, 17.69], [0.769, 2.422, 22.93], [6.018, 3.543, 22.635], [0.641, 7.379, 20.96], [1.715, 7.32, 12.814], [0.77, 2.009, 20.832], [6.021, 1.017, 22.448], [9.518, 5.008, 24.029], [0.766, 1.048, 24.401], [1.121, 2.524, 17.316], [4.049, 5.153, 16.932], [0.809, 5.236, 13.863], [0.516, 6.664, 18.797], [5.01, 5.432, 12.845], [9.576, 9.515, 15.764], [7.576, 10.141, 20.27], [7.838, 4.857, 20.559], [2.897, 2.38, 19.44], [2.753, 6.209, 14.876], [9.549, 1.992, 18.999], [7.822, 2.554, 14.406], [1.157, 9.786, 11.841], [4.29, 5.61, 20.386], [0.824, 3.339, 18.992], [0.502, 9.184, 14.312], [7.834, 2.068, 20.825], [5.666, 0.152, 18.255], [6.274, 0.798, 15.624], [5.101, 9.065, 13.246], [6.516, 3.829, 15.335], [3.949, 7.083, 13.371], [4.65, 2.398, 17.226], [0.845, 1.99, 14.967], [2.794, 7.442, 17.229], [4.182, 8.76, 18.262], [0.392, 10.27, 17.049], [6.071, 9.081, 15.343], [5.864, 7.932, 17.382], [1.965, 3.642, 14.544]]}, "run_times": ["melt and quench of 2 cells with the learned potential PET-MAD, 64 runs (173 atoms): 2,969 to 5,810 s each on 4 vCPUs (AMD EPYC, Intel Xeon).", "r²SCAN relaxation in VASP, 127 runs (173 atoms): 1,730 to 6,597 s each on 16 vCPUs (AMD EPYC, Intel Xeon).", "HSE06 single point in VASP, 4 runs (173 atoms): 1,782 to 3,195 s each on 16 vCPUs (AMD EPYC, Intel Xeon).", "r²SCAN relaxation in VASP, with no result as it passed its time limit: 24,004 s on 16 vCPUs (Intel Xeon)."]}